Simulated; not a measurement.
{"formula": "CaLa3Ru", "space_group": "Pmmm", "property": "relaxed structure and formation energy", "method": {"name": "r²SCAN", "program": "dft", "known_error": "On alloys and other crystals with few anions or none in our tests, it missed measured formation enthalpies by 0.05 eV per atom and volumes by 1.5% on average. Its competing phases and elements may have used any of our builds. Put on one zero, their energies agreed within 0.13 meV per atom in nine of ten, but about one magnetic run in fifty ended in another state."}, "notes": ["A learned potential took the relaxation's first steps, and DFT finished it. No distortion of lower symmetry was looked for, except any that an order of spins or orbitals brings, so the crystal may be unstable against one.", "The hull is built from a list of measured and predicted phases of these elements, in the same method. Most of those were relaxed by a learned potential and then loosely by DFT, which in a few left the potential's cell as it was.", "In our tests the cohesive energies of 22 transition metals missed by 0.4 eV per atom on average, and a compound carries its elements' errors in proportion.", "The states at the Fermi level are averaged over about 0.1 eV.", "A label such as La1 counts that element's sites, in the structure's order.", "The formation energy is relative to fcc Ca, double hcp La and hcp Ru.", "Our list of phases has no other structure of this formula, so none was compared."], "values": {"formation_energy_eV_per_atom": -0.165, "energy_above_hull_meV_per_atom": 53, "cohesive_energy_eV_per_atom": 4.2, "band_gap_eV": 0.0, "states_at_fermi_level_per_eV_per_atom": 1.08, "unenhanced_sommerfeld_coefficient_mJ_per_K2_per_mol_of_atoms": 2.55, "density_g_per_cm3": 5.01, "volume_Å3_per_atom": 36.99, "magnetic_order": "none", "dimensions_of_bonding": 3, "is_polar": false, "nearest_neighbours_Å": {"La–Ru": 2.82, "Ca–La": 3.98}, "neighbours": {"Ca": "10 La (2 at 3.98 and 8 at 4.05 Å) and 2 Ca at 4.11 Å [cuboctahedron]", "La1": "2 Ru at 2.83 Å (180° apart), 2 Ca at 3.98 Å and 8 La at 3.99 Å", "La2": "2 Ru at 2.82 Å (94° apart), 8 La at 3.85 to 4.11 Å and 4 Ca at 4.05 Å", "Ru": "6 La (4 at 2.82 and 2 at 2.83 Å) [octahedron, angles 86 to 94°]"}, "lowest_mixture_of_other_formulas": [{"formula": "La4Ru", "space_group": "I4_1/amd", "share_of_atoms": 0.5, "formation_energy_eV_per_atom": -0.244, "structure_is_from": "Alexandria"}, {"formula": "La2Ru", "space_group": "Pnma", "share_of_atoms": 0.3, "formation_energy_eV_per_atom": -0.319, "structure_is_from": "OQMD"}, {"formula": "Ca", "share_of_atoms": 0.2}], "energy_above_that_mixture_meV_per_atom": 53}, "structure": {"cell": {"a": 4.111, "b": 5.658, "c": 7.952}, "sites": [["Ca", "1a", 0, 0, 0], ["La", "1c", 0, 0, 0.5], ["La", "2t", 0.5, 0.5, 0.2581], ["Ru", "1g", 0, 0.5, 0.5]], "relaxed_in": "r²SCAN", "before_relaxation": {"source": "a calculated one from the Alexandria database", "space_group": "Pmmm", "cell": {"a": 4.089, "b": 5.664, "c": 7.903}, "sites": [["Ca", "1a", 0, 0, 0], ["La", "1c", 0, 0, 0.5], ["La", "2t", 0.5, 0.5, 0.2543], ["Ru", "1g", 0, 0.5, 0.5]]}}, "notes_on_the_results": {"notes": ["No lower state came from starting with parallel or opposed spins."]}, "run_times": {"relaxation_and_ground_state": ["The learned potential PET-MAD, first guess at the structure, which DFT may not use (5 atoms): 8 s on 4 vCPUs (Intel Xeon).", "r²SCAN single point, 10 runs: from 15 s to 52 s (both of those: 5 atoms, 180 k-points, spin-polarised, light settings) on 4 vCPUs (Intel Xeon), summing to 4.7 min.", "r²SCAN single point (10 atoms, 90 k-points, spin-polarised, light settings): 5 s on 16 vCPUs (AMD EPYC).", "r²SCAN relaxation (5 atoms, 210 k-points, 6 steps): 34 s on 4 vCPUs (Intel Xeon).", "r²SCAN relaxation (5 atoms, 490 k-points, 4 steps): 6 s on 16 vCPUs (AMD EPYC).", "r²SCAN single point with band energies (5 atoms, 240 k-points, bands at 220 k-points): 4 s on 16 vCPUs (AMD EPYC).", "Together these used 25 vCPU-minutes."]}}